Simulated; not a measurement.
{"formula": "Nb3Mo2Pd", "space_group": "P4/mmm", "property": "electric field gradients and quadrupole couplings", "method": {"name": "r²SCAN", "program": "our DFT code", "known_error": "In our tests on 74 crystals, 83 quadrupole couplings of various elements lay typically 10% from the measured ones, and within 25% four times in five, though small ones can be far off."}, "notes": ["The gradients are for atoms at rest. Vzz is the tensor's principal value of largest size. A coupling is the size of eQVzz/h, for the isotope's tabulated quadrupole moment Q (Stone, IAEA, INDC(NDS)-0833, 2021). A site's number counts its element's sites in the structure's order.", "The gradient at Pd is what is left of large parts that cancel. In our repeats of gradients over 0.3 × 10²¹ V/m² that passed our other checks, our DFT code's and VASP's sizes differed by over a quarter at 3 of 36 sites of Pd and 12 of 55 of Pt."], "caution": "Some of these results are doubtful; see the notes after them.", "values": {"sites": {"Nb1": {"Vzz_1e21_V_per_m2": -2.08, "asymmetry": 0.0, "Vzz_axis": "along c (towards a neighbouring Nb)", "isotope": "93Nb", "quadrupole_coupling_size_MHz": 16.1, "highest_NQR_line_MHz": 2.69}, "Nb2": {"Vzz_1e21_V_per_m2": 4.43, "asymmetry": 0.0, "Vzz_axis": "along c", "isotope": "93Nb", "quadrupole_coupling_size_MHz": 34.2, "highest_NQR_line_MHz": 5.71}, "Mo": {"Vzz_1e21_V_per_m2": 2.22, "asymmetry": 0.0, "isotope": "95Mo", "quadrupole_coupling_size_MHz": 1.18, "highest_NQR_line_MHz": 0.354}, "Pd": {"Vzz_1e21_V_per_m2": -5.27, "asymmetry": 0.0, "isotope": "105Pd", "quadrupole_coupling_size_MHz": 84.2, "highest_NQR_line_MHz": 25.3}}}, "structure": {"cell": {"a": 3.249, "c": 9.507}, "sites": [["Nb", "1a", 0, 0, 0], ["Nb", "2g", 0, 0, 0.3259], ["Mo", "2h", 0.5, 0.5, 0.1713], ["Pd", "1d", 0.5, 0.5, 0.5]], "relaxed_in": "r²SCAN", "starting_structure": "a calculated one from the Alexandria database"}, "ground_state": {"method": "r²SCAN", "program": "our DFT code", "energy_above_hull_meV_per_atom": 66, "magnetic_order": "none"}, "notes_on_the_results": {"notes": ["By Löwdin's projections, Nb1's d orbitals hold 4.22 electrons, and dxy + dx²−y² − (dxz + dyz)/2 − dz² is +0.01, with z along the axis of Vzz; Nb2's d orbitals hold 4.20 electrons, and dxy + dx²−y² − (dxz + dyz)/2 − dz² is +0.04, with z along the axis of Vzz. These counts move charge from anions to cations, so they compare only between sites with like neighbours, and to about 0.03 electron. A positive imbalance makes Vzz more positive, but uneven p orbitals, which aren't counted, often outweigh it.", "At Mo and Pd, a coarser mesh of k-points may change the gradient by up to a quarter, or by 0.04 × 10²¹ V/m² where it is small."]}, "run_times": {"this_property": ["Our DFT code, r²SCAN single point with electric field gradients (6 atoms, 3,888 k-points): 11 s on 16 vCPUs (AMD EPYC).", "Our DFT code, r²SCAN single point with electric field gradients (6 atoms, 1,960 k-points): 17 s on 4 vCPUs (AMD EPYC).", "Our DFT code, r²SCAN single point (6 atoms, 864 k-points): 14 s on 4 vCPUs (AMD EPYC).", "Together these used 5.0 vCPU-minutes."]}}